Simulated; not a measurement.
{"formula": "Ni5GaAl2", "space_group": "I4/mmm", "property": "optical response and colour of a metal", "method": {"name": "r²SCAN", "program": "dft", "known_error": "In our tests on 21 metals, its reflectance near 633 nm missed the measured one by 4 percentage points in the median, but by 19 to 28 in copper, TiN and AuAl₂, and in an earlier test by 38 in VN."}, "notes": ["The spectrum is that of independent particles, without local fields or spin–orbit coupling. The free electrons' damping isn't calculated, but taken as 0.1 eV. The transitions between bands are smeared by 0.1 eV, and their lifetimes, which would smooth peaks and dips, are left out.", "A reflectance is a flat surface's at normal incidence, and the colour is that of its mirror reflection in daylight. They and ε are means over polarisations. The film is free-standing and has that mean ε, and the sunlight is AM1.5G. The sphere is far smaller than the wavelength, and a value for a range is a mean over photon energy.", "The lowest plasmon is taken as the first energy at which ε₁ rises through zero with an ε₂ under 2, or under 5 if that zero is sharp. The strongest peak of energy loss can lie far higher. Over 8 eV ε₁ often grazes zero, so the plasmon can be many eV wide, and another zero could have counted. Its energy hasn't been tested against measurement."], "structure": {"cell": {"a": 4.036, "c": 11.193}, "sites": [["Ni", "2a", 0, 0, 0], ["Ni", "8g", 0, 0.5, 0.1249], ["Ga", "2b", 0, 0, 0.5], ["Al", "4e", 0, 0, 0.2442]], "relaxed_in": "r²SCAN", "starting_structure": "a calculated one from the Alexandria database"}, "values": {"unscreened_plasma_energy_of_free_electrons_eV": 5.01, "least_unscreened_plasma_energy_over_polarisations_eV": 4.43, "polarisation_of_plasmon_and_onset": "across c", "lowest_plasmon_eV": 17.11, "interband_onset_eV": null, "reflectance_percent": {"450 nm": 45, "550 nm": 54, "633 nm": 56, "650 nm": 56}, "permittivity_at_633_nm": {"ε1": -4.5, "ε2": 16}, "interband_ε2": {"0.5 eV": 66, "0.75 eV": 36, "1 eV": 25, "1.25 eV": 16, "1.5 eV": 16, "2 eV": 15, "3 eV": 6.9, "5 eV": 12}, "plasmonic_quality_−ε1/ε2_at_633_nm": 0.29, "colour_CIELAB": {"L*": 78, "a*": -1, "b*": 9, "C*": 9}, "sunlight_absorbed_by_an_opaque_piece_percent": 40, "daylight_through_a_10_nm_film_percent": 33, "width_of_hyperbolic_range_eV": 0.0, "absorption_of_a_small_sphere_in_water_um2_per_um3": {"400 to 700 nm": 25, "700 to 1350 nm": 6.7}, "mean_interband_ε2_from_800_to_2500_nm": 27}, "ground_state": {"method": "r²SCAN", "program": "dft", "energy_above_hull_meV_per_atom": 53, "magnetic_order": "none"}, "notes_on_the_results": {"notes": ["The free electrons' plasma energy is 5.01 eV (5.3 across c and 4.4 along c). The plasmon is given for light polarised across c, where the crystal conducts best. That polarisation's ε₁ first rises through zero at 3.05 eV, but with an ε₂ of 6.7 that is too damped to count as a plasmon. The lowest zero that is sharp, or has little loss, is the plasmon at 17.11 eV.", "Up to 8 eV, the mean ε₂ of the transitions between bands has a local peak of 12 at 5.0 eV. For light polarised across c, the ε₂ of the transitions between bands is already over 1 at 0.3 eV, the lowest energy that is looked at, so no onset is given. A clear window, in which it stays under 1 just above the plasmon, is looked for only where the plasmon lies under 5 eV.", "At 633 nm, depending on the polarisation, it reflects 55% across c and 57% along c, a contrast of 2 points.", "Between 0.5 and 5 eV, a small sphere of it in water absorbs with its most prominent peak at 2.98 eV, where its cross-section for each volume is 38 μm² per μm³ and ε is −0.51 + 7.0i for the polarisation that absorbs most. The sphere's plasmon needs ε₁ near −3.5 and a small ε₂.", "From 5.97 eV to 6.49 eV, ε₁ is negative for one polarisation and positive for another, and that is the widest of several such stretches. But to count as hyperbolic it has to be larger in size than ε₂ in both, and no such range is 0.05 eV wide. Within that stretch it comes nearest at 6.43 eV, where ε is −0.85 + 7.9i across c and 1.1 + 9.5i along c.", "The remaining notes are on the crystal's structure and ground state.", "The crystal lies 53 meV per atom above another structure of this formula, one from OQMD in space group Cmmm."]}, "run_times": {"this_property": ["r²SCAN single point with independent-particle optics (8 atoms, 800 k-points, 400-point k-mesh for the optics, 114 bands, k·p interpolation between the k-points): 1.8 min on 4 vCPUs (Intel Xeon)."]}}